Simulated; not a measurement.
{"formula": "Pt2CoAl", "space_group": "I4/mmm", "property": "magnetocrystalline anisotropy and orbital moments", "method": {"name": "r²SCAN with spin–orbit coupling, in the projected form, by second variation, summed by tetrahedra", "program": "dft", "known_error": "On 20 ferromagnetic metals in our tests, given their measured structures and orders, it had the measured easy direction for 16 and the anisotropy constant within a factor of two for 10, but another order can reverse its sign. r²SCAN has no unique form for spins that can tilt. On 60 random magnets with small cells, in the DFT code but with smearing, older PAW data and coarser k-meshes, the spin–orbit part in its multicollinear form, which we trust less, differed from the projected form's by a median of 21%, and had the other sign for 6. In the projected form, second variation came within 10% of self-consistent runs for 56 of the 58 of those that had both."}, "notes": ["With so heavy an element, second variation can be a third off a self-consistent result.", "The anisotropy is for 0 K, and includes the dipolar energy. We haven't tested the orbital moments against measurements.", "The remaining notes are on the crystal's structure and ground state.", "r²SCAN puts the magnetic metals Cr, Fe and Co too low in energy beside many of their compounds, so one that has been made can seem unstable, most of all where that element is among its competing phases.", "r²SCAN can give a metal moments that are too large, or that the real one lacks, and can choose the wrong order."], "structure": {"cell": {"a": 3.922, "c": 7.172}, "sites": [["Pt", "4d", 0, 0.5, 0.25], ["Co", "2a", 0, 0, 0], ["Al", "2b", 0, 0, 0.5]], "relaxed_in": "r²SCAN", "starting_structure": "a calculated one from the Alexandria database"}, "values": {"anisotropy_constant_MJ_per_m3": -2.82, "anisotropy_energy_meV_per_magnetic_atom": -0.97, "easy_plane_at_right_angles_to": "c", "direction_is_clear_of_the_k_point_error": true, "field_that_turns_it_out_of_the_plane_T": 16, "spin_magnetisation_T": 0.46, "orbital_moments_μB": {"spins along c": {"Pt": 0.032, "Co": 0.1, "Al": -0.005}, "spins along a": {"Pt": 0.022, "Co": 0.065, "Al": -0.004}}}, "ground_state": {"method": "r²SCAN", "program": "dft", "energy_above_hull_meV_per_atom": 7, "magnetic_order": "ferromagnetic"}, "notes_on_the_results": {"notes": ["Spin–orbit coupling is added to the collinear state by second variation. In r²SCAN the spin moments within atomic spheres are Pt 0.16, Co 2.02, Al −0.04 μB.", "The spins lie in the plane at right angles to c. Along c they cost 0.97 meV per magnetic atom more, so K = −2.82 MJ/m³, to within about 0.13 from the k-points and how they are summed.", "In meV per magnetic atom, the energy along a less that along c is made of −1.02 from spin–orbit coupling in second variation with smearing, +0.04 from removing the smearing and +0.00 from the dipolar fields between the atoms (without a sample's shape). Half the change in each element's spin–orbit energy is Pt −1.29, Co +0.39, Al +0.00. That splits what two elements cause together equally between them, and would add up to the first part if second order were exact.", "Orbital moments are means over a site's atoms, projected on orthogonalised (Löwdin) atomic orbitals, in second variation, and positive where parallel to the atom's spin.", "As a magnet it has no easy axis, and so no magnetic hardness.", "The dipolar part is summed over the spin density of the run without spin–orbit coupling. It leaves out each atom's field on itself, taking an atom to be all the points that lie nearest to it.", "In its projected form, r²SCAN sees the spin density only along the direction that is being tested, so a tilt of the spins away from that direction has no exchange field.", "The finest k-mesh has 23,328 points. The directions' energies are summed on it by tetrahedra, which have no smearing but converge more slowly with the k-mesh. The density, the spin and orbital moments and the elements' shares have a Gaussian smearing of 0.1 eV. The PAW data and the cutoff, of 627 eV, are the defaults of the DFT code."]}, "run_times": {"this_property": ["r²SCAN single point (4 atoms, 864 k-points, spin-polarised): 4.3 min on 4 vCPUs (Intel Xeon).", "NumPy and SciPy, dipolar sum over the spin density: 61 s on 4 vCPUs (Intel Xeon).", "r²SCAN single point with force-theorem magnetic anisotropy, continued from the converged state, 2 runs (4 atoms, 864 k-points, spin-polarised): 6.2 min (23,328-point k-mesh for the non-self-consistent bands) and 12 min (6,912-point k-mesh for the non-self-consistent bands) on 4 vCPUs (Intel Xeon).", "Together these used 93 vCPU-minutes."]}}